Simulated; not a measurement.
{"formula": "EuClF", "space_group": "P4/nmm", "property": "magnetic ground state among collinear orders", "method": {"name": "r²SCAN", "program": "dft", "known_error": "On compounds whose moments are Eu's in our tests, it told rightly whether a magnet has a net moment or is an antiferromagnet in 40 of 65, gave a net moment to 25 of the 51 antiferromagnets, and gave moments to all 6 that have no magnetic order. Its competing phases and elements may have used one too. Put on one zero, their energies agreed within 0.13 meV per atom in nine of ten, but about one magnetic run in fifty ended in another state."}, "notes": ["The moments are spins alone, and a site's is that within a sphere whose radius is about 0.4 of its atom's shortest bond.", "r²SCAN can make the volume of a compound of divalent Eu 5% too small.", "r²SCAN puts europium's filled 4f states too high, so the real gap may be much wider than r²SCAN's."], "caution": "Some of these results are doubtful; see the notes after them.", "structure": {"origin_choice": 2, "cell": {"a": 4.087, "c": 6.978}, "sites": [["Eu", "2c", 0.25, 0.25, 0.2053], ["Cl", "2c", 0.25, 0.25, 0.6456], ["F", "2a", 0.75, 0.25, 0]], "relaxed_in": "r²SCAN", "starting_structure": "a calculated one from the Materials Project"}, "values": {"magnetic_order": "ferromagnetic", "kind_of_order_is_decided_in_this_method": false, "net_moment_μB_per_formula_unit": 7.0, "magnetisation_T": 1.4, "site_moments_μB": {"Eu": 6.77}, "list_of_orders": [{"order": "spins opposed in all of the Eu–Eu pairs at 4.07 Å, none at 5.03 Å, none at 5.78 Å and all at 6.98 Å", "energy_meV_per_magnetic_atom": -0.1}, {"order": "parallel spins", "energy_meV_per_magnetic_atom": 0}, {"order": "spins opposed in all of the Eu–Eu pairs at 4.07 Å, all at 5.03 Å, none at 5.78 Å and none at 6.98 Å", "energy_meV_per_magnetic_atom": 0.2}, {"order": "spins opposed in none of the Eu–Eu pairs at 4.07 Å, all at 5.03 Å, none at 5.78 Å and all at 6.98 Å", "energy_meV_per_magnetic_atom": 0.7}, {"order": "spins opposed in half of the Eu–Eu pairs at 4.07 Å, half at 5.03 Å, all at 5.78 Å and none at 6.98 Å", "energy_meV_per_magnetic_atom": 1.1}]}, "ground_state": {"method": "r²SCAN", "program": "dft", "energy_above_hull_meV_per_atom": 0}, "notes_on_the_results": {"notes": ["By their coarse meshes of k-points, the list's energies can be several meV off.", "The magnetic order is undecided, since the lowest states are too close to rank with confidence. One of them has opposed spins and no net moment, and the values are for another. The pairs that Cl bridges at over 140° are Eu–Cl–Eu at 5.78 Å (140°).", "No state is clearly lower than this one, of those found from eight collinear starts. The list's distances and energies, per Eu, are from rougher runs with fewer k-points, on the structure relaxed from parallel spins. With the full k-points, and relaxed only where that promised a gain, the best other state lies 0.1 meV per Eu lower. That is so slight that parallel spins are shown by convention. The gap depends on the order: in r²SCAN and on the same k-points, another state, with opposed spins and no net moment, has a gap that is 0.15 eV wider. The list leaves out further states, from +0.8 up."]}}